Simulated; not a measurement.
{"film": "amorphous In–Ga oxide (In:Ga = 1:5)", "defect": "two H in an oxygen vacancy", "method": "Plane-wave PAW DFT in VASP 6.6.1, with the potentials In_d, Ga_d_GW, Zn, O and H, at 450 eV, in a periodic amorphous cell of about 72 metal atoms, made self-consistent at the one k-point (¼, ¼, ¼). Each run begins with a rough one in PBEsol, which in a charged cell gives a BRMIX warning, as it starts from neutral atoms. Every run is a single point at a structure that r²SCAN relaxed in our DFT code, in a cell that a learned potential had quenched. A defect's structure is a minimum from a search about one site. It needn't be the lowest there, nor its charge the stable one. The cell has one defect for about 100 O, and a uniform background cancels any charge. Its O are matched to the perfect film's by the least movement, which also names any vacant site, and a distance from the defect is from the nearest of that site and its H. r²SCAN and LAK are meta-GGAs, and HSE06 is a screened hybrid. A shift is a core electron's binding energy, as XPS sees it, less its element's mean in the perfect cell. An initial-state shift has no hole, and is that of the depth of r²SCAN's 1s level, for the metals too. A shift with the hole comes from the cost in total energy of taking an electron from one atom's O 1s, In 3d, Ga 2p or Zn 2p shell and out of the cell, while the valence electrons relax, without spin, and the atoms and the other core electrons are held. That cost less the 1s level's depth is set against its mean over eight O, or two atoms of that metal, drawn at random from the perfect cell, and the difference is added to the initial-state shift. A defect's cell is aligned with the perfect one on the levels of the half of the atoms that lie furthest from the defect. The atoms described are any hydroxyl's O, the nearest metal to any H on metal and, where electrons are trapped, the nearby metal or pair of metals whose spheres gain most s electrons in r²SCAN. Beside an H, those must also match the metals that hold the electrons in our DFT code. If that leaves no O or no metal, the most changed one is added, which is that within 4 Å whose 1s level the defect moves most, up or down. In, Ga and Zn count as bonded to O within 2.65, 2.35 and 2.5 Å, and to H within 2.45, 2.2 and 2.25, and H to O within 1.3.", "film's_making": "The film is modelled by 8 cubic, periodic and stoichiometric cells of 180 atoms, with no surface and no hydrogen of their own. A learned potential cooled each from a melt, at 10 K/ps from 1,900 to 700 K, at no pressure. r²SCAN relaxed the cells to zero pressure, though a cube keeps a shear stress of about 1 GPa, and aged them: it put a vacancy (neutral, and +2) or a proton at each O, or a hydride beside each metal atom, relaxed, undid that and relaxed again, and kept any form that was over 0.04 eV lower with no O–O or metal–metal bond. A wider search can still find lower ones. A sputtered or ALD film isn't made so, and its structure may differ.", "known_errors": "An initial-state shift can have the wrong sign beside a defect: in our first 450 or so defects, r²SCAN's hole added 0.4 to 1.0 eV at a hydroxyl, and took 0.3 to 1.0 eV from a metal with trapped electrons, 0.2 ± 0.1 from a hydride's metal and 0.1 ± 0.2 from an O beside a vacancy. Beside a charged defect that was alone, with no free carriers, the shifts would be roughly 0.2 eV higher for each positive charge and lower for each negative one, which can be 100% of them, and that isn't added. The few drawn atoms leave the zero of the shifts with a hole unsure by about 0.04 eV, or 8% of a shift of 0.5 eV. In five defects' cells, a cutoff of 600 eV or four k-points moved r²SCAN's shifts by at most 0.01 eV, or 2% of their mean size. Between gases, such shifts were within about 5% of those of PySCF with all electrons, though each metal had only two or three gases. No larger cell was tried, and no second code has repeated a film.", "lab_check": "Against hydroxyls' measured O 1s shifts in eight crystalline hydroxides and oxyhydroxides, r²SCAN's were 14% (0.16 eV) off on average, mostly too small, which passes our bar of 25%. LAK's and HSE06's were 12% off. In amorphous InGaZnO₄, ZnGa₂O₄ and ZnAl₂O₄, seven separations of O 1s from a metal's line, less the same in that metal's own oxide, were 92% (0.23 eV) off in r²SCAN, which misses that bar, though the sources themselves scatter by 0.1 to 0.3 eV. The shifts of metal–metal bonds in GaSe and InSe had the right sign and were 33% too small, but are too few for a test. No shift at a vacancy or a hydride was checked.", "series": "XPS shifts: pairs of H in oxygen vacancies in amorphous In–Ga oxide (In:Ga = 1:5)", "cell": {"name": "cell 4, site 140", "atoms_with_no_defect": "In12 Ga60 O108", "side_Å": 13.06, "film's_density_g/cm³": 5.5}, "charge": "0", "hydrogen_is": "two H on metals", "metals_about_the_vacant_site_in_the_perfect_film": "Ga3", "atoms_within_4_Å_of_the_defect_or_described_below,_by_their_numbers_in_this_cell,_xyz_in_Å": "the vacant site: 0.73 0.00 -0.23; H 179: 0.00 0.00 0.00; H 180: 2.19 0.39 -0.15; Ga 23: 2.25 0.12 -1.70; Ga 15: 0.32 0.56 1.55; Ga 40: -0.48 -1.49 -0.60; O 159: 1.02 -0.85 -2.64; Ga 66: 4.76 -0.14 -0.20; O 117: 3.95 -0.67 -1.78; O 91: 2.47 1.84 -2.37; O 127: 0.96 -2.61 -0.75; O 126: -1.37 0.32 2.29; O 151: -1.19 -2.17 1.07; O 164: -1.75 -1.08 -1.86; O 137: 0.50 2.35 1.52; O 140: 1.50 -0.49 2.52; O 131: 4.17 -1.57 0.83; O 139: 4.85 1.47 0.69; Ga 29: 3.05 -1.45 2.30; Ga 37: 3.71 2.65 1.52; O 81: 2.60 3.55 0.37; O 143: -1.48 2.82 -0.86; Ga 48: 2.58 3.48 -1.48; O 154: 2.70 1.98 2.91; Ga 54: -1.61 -1.53 2.87; O 157: -0.41 1.27 -3.56; Ga 17: -3.13 2.03 -0.78; Ga 44: 1.56 -3.68 0.61; Ga 59: 1.31 -2.72 -2.95; Ga 34: -1.96 0.26 -3.40; In 3: -1.07 3.65 1.05", "about_this_form": ["The perfect film here is a lower form of the cell, to which the search for this defect led, though the drawn atoms are the first form's."], "atoms": [{"line": "O 1s of atom 117", "is": "the most changed O within 4 Å", "neighbours_(and_how_many_O_each_metal_has)": "Ga at 1.85 Å (4 O), Ga at 1.87 Å (3 O), Ga at 1.92 Å (4 O)", "from_the_defect_Å": 2.62, "in_the_perfect_film": "Ga at 1.84 Å (4 O), Ga at 1.86 Å (4 O), Ga at 1.97 Å (4 O)", "moved_from_there_Å": 0.46, "initial-state_shift_in_r²SCAN_eV": 0.46, "of_which_the_change_from_the_perfect_film_eV": -0.21, "shift_with_the_hole_eV": {"r²SCAN": 0.56, "LAK": 0.58, "HSE06": 0.57}}, {"line": "Ga 2p of atom 15", "is": "the nearest metal to an H on metal", "neighbours": "O at 1.80, 1.85 and 1.86 Å; H at 1.68 Å; nearest metal Ga at 3.08 Å", "from_the_defect_Å": 1.68, "in_the_perfect_film": "O at 1.80, 1.86, 1.87 and 1.87 Å; nearest metal Ga at 3.06 Å", "moved_from_there_Å": 0.17, "initial-state_shift_in_r²SCAN_eV": 0.53, "of_which_the_change_from_the_perfect_film_eV": 0.46, "shift_with_the_hole_eV": {"r²SCAN": 0.27, "LAK": 0.28, "HSE06": 0.29}}, {"line": "Ga 2p of atom 23", "is": "the nearest metal to an H on metal", "neighbours": "O at 1.83, 1.86 and 1.87 Å; H at 1.58 Å; nearest metal Ga at 2.93 Å", "from_the_defect_Å": 1.58, "in_the_perfect_film": "O at 1.81, 1.83, 1.86 and 1.89 Å; nearest metal Ga at 2.96 Å", "moved_from_there_Å": 0.34, "initial-state_shift_in_r²SCAN_eV": 0.31, "of_which_the_change_from_the_perfect_film_eV": -0.19, "shift_with_the_hole_eV": {"r²SCAN": 0.19, "LAK": 0.18, "HSE06": 0.17}}], "other_atoms_within_4_Å": {"columns": "the atom (and its neighbours), its distance from the defect in Å, its initial-state shift in r²SCAN, and the change in that from the perfect film, in eV", "rows": ["Ga 40 (3 O and 1 H, was 4 O) 1.68 0.73 0.35", "O 159 (Ga3) 2.58 0.17 0.14", "Ga 66 (4 O) 2.62 0.67 0.00", "O 91 (Ga3) 2.67 0.55 -0.18", "O 127 (Ga3) 2.68 0.15 0.21", "O 126 (Ga3) 2.68 -0.04 0.09", "O 151 (Ga3) 2.70 0.45 -0.02", "O 164 (Ga3) 2.77 0.09 0.08", "O 137 (InGa2) 2.84 -0.30 0.16", "O 140 (InGa2) 2.89 0.51 0.17", "O 131 (Ga3) 2.95 0.84 0.07", "O 139 (InGa2) 2.99 0.67 -0.02", "Ga 29 (4 O) 3.18 0.65 0.09", "Ga 37 (4 O) 3.19 0.23 0.05", "O 81 (Ga3) 3.22 0.32 -0.04", "O 143 (In2Ga) 3.30 0.19 0.10", "Ga 48 (4 O) 3.39 -0.12 -0.01", "O 154 (Ga3) 3.48 0.11 0.13", "Ga 54 (5 O) 3.63 0.25 -0.03", "O 157 (InGa2) 3.74 -0.36 0.11", "Ga 17 (4 O) 3.81 -0.24 0.06", "Ga 44 (4 O) 3.87 0.45 0.01", "Ga 59 (5 O) 3.90 -0.25 0.12", "Ga 34 (5 O) 3.94 0.06 0.08", "In 3 (5 O) 3.94 -0.04 0.08"]}, "initial-state_shifts_in_r²SCAN_of_the_cell's_107_O": {"mean_change_from_the_perfect_film_of_the_15_within_4_Å_eV": 0.05, "greatest_eV": {"here": 0.95, "at_the_same_sites_in_the_perfect_film": 0.94}, "number_over_+0.8_eV": {"here": 4, "at_the_same_sites_in_the_perfect_film": 3}}, "mean_seconds_for_one_hole_on_16_vCPUs,_with_the_last_two_starting_from_r²SCAN's_orbitals": {"the start in PBEsol": 237, "r²SCAN": 346, "LAK": 428, "HSE06": 2846}, "run_times": ["r²SCAN ground state, with core levels and field gradients, in VASP, 2 runs (180 to 181 atoms): 544 to 1,061 s each on 16 vCPUs (AMD EPYC).", "single points with a core hole in r²SCAN, then LAK, then HSE06, in VASP, 3 runs (181 atoms): 2,769 to 4,786 s each on 16 vCPUs (AMD EPYC).", "LAK ground state, with core levels and field gradients, in VASP (181 atoms): 759 s on 16 vCPUs (Intel Xeon).", "HSE06 ground state, with core levels and field gradients, in VASP (181 atoms): 3,657 s on 16 vCPUs (Intel Xeon)."]}